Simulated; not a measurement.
{"formula": "Mg2MnTaN4", "space_group": "P2/m", "property": "magnetic ground state among collinear orders", "method": {"name": "r²SCAN", "program": "dft", "known_error": "On metals of V to Ni other than oxides and halides in our tests, it told rightly whether a magnet has a net moment or is an antiferromagnet in 82 of 96, made strong magnets' net moments 14% too large on average, and gave moments to 13 of 22 that have no magnetic order. Its competing phases and elements may have used one too. Put on one zero, their energies agreed within 0.13 meV per atom in nine of ten, but about one magnetic run in fifty ended in another state."}, "notes": ["The moments are spins alone, and a site's is that within a sphere whose radius is about 0.4 of its atom's shortest bond.", "A label such as N1 counts that element's sites, in the structure's order.", "The values with spin–orbit coupling rest on a further run, with no atom moved and the spins started along c. All the others leave it out.", "The polarisation is averaged over about 0.1 eV.", "Moments that are too large can reverse the polarisation's sign, as they do in iron.", "In our tests r²SCAN made most magnetic metals' net moments too large, a few by over half. A weak moment can be several times too large, and even a large one may not be real."], "caution": "Some of these results are doubtful; see the notes after them.", "structure": {"cell": {"a": 5.205, "b": 3.095, "c": 5.287, "beta": 107.7}, "sites": [["Mg", "1a", 0, 0, 0], ["Mg", "1e", 0.5, 0.5, 0], ["Mn", "1f", 0, 0.5, 0.5], ["Ta", "1g", 0.5, 0, 0.5], ["N", "2m", 0.2537, 0, 0.7401], ["N", "2n", 0.2539, 0.5, 0.273]], "relaxed_in": "r²SCAN", "starting_structure": "a calculated one from the Alexandria database"}, "values": {"magnetic_order": "ferromagnetic", "kind_of_order_is_decided_in_this_method": true, "net_moment_μB_per_formula_unit": 3.83, "magnetisation_T": 0.55, "site_moments_μB": {"Mn": 3.27, "Ta": 0.03, "N1": 0.03}, "spin_polarisation_at_fermi_level_percent": 45, "with_spin_orbit": {"sizes_of_spin_moments_μB": {"Mn": 3.27}, "net_spin_moment_μB_per_formula_unit": 3.83}, "without_it_on_the_same_k_points": {"sizes_of_spin_moments_μB": {"Mn": 3.27}, "net_spin_moment_μB_per_formula_unit": 3.83}, "list_of_orders": [{"order": "parallel spins", "energy_meV_per_magnetic_atom": 0}, {"order": "spins opposed in none of the Mn–Mn pairs at 3.09 Å, half at 5.20 Å and none at 5.29 Å", "energy_meV_per_magnetic_atom": 10.3}, {"order": "spins opposed in none of the Mn–Mn pairs at 3.09 Å, all at 5.20 Å and all at 5.29 Å", "energy_meV_per_magnetic_atom": 13.6}, {"order": "spins opposed in none of the Mn–Mn pairs at 3.09 Å, none at 5.20 Å and all at 5.29 Å", "energy_meV_per_magnetic_atom": 14.6}, {"order": "spins opposed in all of the Mn–Mn pairs at 3.09 Å, all at 5.20 Å and all at 5.29 Å", "energy_meV_per_magnetic_atom": 18.3}]}, "ground_state": {"method": "r²SCAN", "program": "dft", "energy_above_hull_meV_per_atom": 64}, "notes_on_the_results": {"notes": ["By their coarse meshes of k-points, the list's energies can be several meV off.", "This is the lowest state found from ten collinear starts. The list's distances and energies, per Mn, are from rougher runs with fewer k-points, on the structure relaxed from parallel spins. With the two compared states relaxed and with the full k-points, the best other state (spins opposed in none of the pairs at 3.09 Å, all at 5.20 Å and all at 5.29 Å) lies 4.5 meV per Mn higher. The list leaves out further states, from +17.5 up.", "Without a U, r²SCAN may turn an insulating nitride with moments into a metal: in our tests HSE06 opened a gap of over 0.3 eV in 12 of 40 such metals."]}}